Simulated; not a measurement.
{"formula": "Ca8SbAs5", "space_group": "I-4", "property": "plasma frequency and Fermi velocity", "method": {"name": "r²SCAN+rVV10", "program": "The DFT code and BoltzTraP2 26.3.1", "known_error": "In our tests on 28 metals, its plasma frequencies missed the measured ones by 13% in the median and were mostly too high, most of all in the magnets Fe and FeSn, at 1.7 and 2.6 times the measured."}, "notes": ["BoltzTraP2 interpolated the bands from 87 irreducible k-points. The sums over the Fermi surface are at 300 K, without spin–orbit coupling. The plasma frequency is Drude's, unscreened. All electrons are taken to have one mean free path λ, which isn't calculated. Correlations that make electrons heavier are left out."], "structure": {"cell": {"a": 9.012, "c": 8.908}, "sites": [["Ca", "8g", 0.0696, 0.1851, 0.3104], ["Ca", "8g", 0.0748, 0.332, 0.9446], ["Sb", "2a", 0, 0, 0], ["As", "2c", 0, 0.5, 0.25], ["As", "8g", 0.129, 0.2516, 0.628]], "relaxed_in": "r²SCAN+rVV10", "starting_structure": "a calculated one from the Alexandria database"}, "values": {"plasma_frequency_eV": 1.9, "rms_fermi_velocity_1e5_m_per_s": 2.2, "resistivity_times_mean_free_path_1e-16_ohm_m2": 34.6, "lowest_plasma_frequency_eV": 1.87, "highest_plasma_frequency_eV": 1.92, "resistivity_times_mean_free_path_along_best_axis_1e-16_ohm_m2": 33.8, "resistivity_times_mean_free_path_along_worst_axis_1e-16_ohm_m2": 36.3}, "ground_state": {"method": "r²SCAN+rVV10", "program": "dft", "energy_above_hull_meV_per_atom": 50, "magnetic_order": "none"}, "notes_on_the_results": {"notes": ["The plasma frequency is 1.92 eV in the ab plane and 1.87 along c, with a root mean square of 1.90. On their own k-mesh, these sums have 0.74 states per eV and atom at the Fermi level.", "The resistivity times λ is 33.8 × 10⁻¹⁶ Ω m² in the ab plane and 36.3 along c, with a harmonic mean of 34.6.", "The remaining notes are on the crystal's structure and ground state.", "The ground state's Fermi level lies about 0.7 eV below a gap of about 1.7 eV, with 2 holes between them for every 14 atoms."]}, "run_times": {"this_property": ["r²SCAN+rVV10 single point with band energies, 3 runs (14 atoms, 108 k-points): from 13 s (bands at 36 k-points) to 64 s (bands at 320 k-points) on 16 vCPUs (AMD EPYC), summing to 90 s.", "BoltzTraP2, band interpolation and Boltzmann transport, 2 runs (14 atoms, 6 bands): 3 s (87 irreducible k-points) and 4 s (36 irreducible k-points) on 4 vCPUs (Intel Xeon).", "Together these used 24 vCPU-minutes."]}}